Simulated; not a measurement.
{"formula": "Mg2SnGeN4", "space_group": "Pmn2_1", "property": "point defect", "of": {"defect": "Li on Mg's site"}, "method": {"name": "DD-RSH-CAM supercell at one k-point, with the atoms held where r²SCAN left them after a search in PBEsol, and corrected for its size", "program": "VASP 6.6.1, with our DFT code for the band gap and the permittivities, and pydefect 0.10.1 for the correction", "known_error": "Four deep acceptors' levels were 0.4 to 1.2 eV deeper than measured."}, "notes": ["Charges from +3 to −1 were calculated, in a supercell of 64 atoms whose images lie 10.3 Å apart. There, at one mean-value k-point, away from Γ, VASP relaxed 16 defect structures with PBEsol, and then, with r²SCAN, the best at each charge that the defect held. A relaxation stops, often at its first step in the second functional, once it is predicted to gain under 4 meV more in the first or 8 meV in the second, and that gain is counted. One that runs out of steps may have up to 50 meV left. The size correction (after Kumagai and Oba) uses a static permittivity of 7.9 to 9.9 by axis.", "VASP then ran DD-RSH-CAM on three of the defect's structures and on the perfect cell, with the atoms held. Those are the states that were stable in r²SCAN or might become so, and the hybrid hasn't tested any other charge. The valence-band top is the perfect cell's highest level, moved by r²SCAN's step from its k-point to the true top, and the gap of 3.3 eV is DD-RSH-CAM's by our DFT code. These values leave out spin–orbit coupling, which hardly changes the ground state's gap. DD-RSH-CAM's share of exact exchange falls from 100% at short range to 20% at long range, which is the inverse of the crystal's electronic permittivity, and is half way between at 0.4 Å.", "This Li has no valence electron left to give once the defect's charge is −1, so at +1 the further holes are on the host's atoms. Only the nearest neighbours are listed, so longer bonds may be left out.", "The remaining notes are on the crystal's structure and ground state.", "The gap in r²SCAN is typically 20 to 30% too narrow, by our tests."], "caution": "Some of these results are doubtful; see the notes after them.", "values": {"host_band_gap_eV": 3.29, "stable_charges": [1, 0, -1], "further_charges_may_be_stable": true, "transition_levels": [{"charges": "+1/0", "above_valence_band_eV": 0.22, "below_conduction_band_eV": 3.07}, {"charges": "0/-1", "above_valence_band_eV": 1.47, "below_conduction_band_eV": 1.82}]}, "structure": {"cell": {"a": 6.532, "b": 5.856, "c": 5.329}, "sites": [["Mg", "4b", 0.249, 0.1658, 0], ["Sn", "2a", 0, 0.3462, 0.4962], ["Ge", "2a", 0, 0.6665, 0.9935], ["N", "2a", 0, 0.364, 0.1066], ["N", "2a", 0, 0.6693, 0.6445], ["N", "4b", 0.2337, 0.824, 0.1063]], "relaxed_in": "r²SCAN", "starting_structure": "a calculated one from the Alexandria database"}, "ground_state": {"method": "r²SCAN", "program": "our DFT code", "energy_above_hull_meV_per_atom": 19, "magnetic_order": "none"}, "notes_on_the_results": {"notes": ["As the Fermi level rises through the gap, the defect's charge goes from +1 to 0, then −1. (+1/0) lies 0.22 eV above the valence-band top and 3.07 eV below the conduction-band bottom. (0/−1) lies 1.47 eV above the valence-band top and 1.82 eV below the conduction-band bottom.", "Counting from the valence-band top, the study from r²SCAN's energies, in HSE06's gap of 2.7 eV, has (0/−1) at 1.04 eV. That puts (0/−1) 1.69 eV below HSE06's conduction-band bottom. That study's energy at a charge of 0 isn't plain r²SCAN's, whose self-interaction tends to spread a carrier. The trapped hole's energy is taken from its orbital, as calculated in the same structure without that carrier.", "At a charge of −1, it has 4 N at 2.03 to 2.11 Å, where Mg had 4 N at 2.05 to 2.10 Å. At a charge of 0, with one unpaired electron and 68% of the atoms' spin on one N, it has 4 N at 2.01 to 2.33 Å, where Mg had 4 N at 2.05 to 2.10 Å. At a charge of +1, it has 4 N at 1.96 to 2.00 Å, where Mg had 4 N at 2.05 to 2.10 Å, and lies 0.4 Å off the site, and 2 N atoms have moved 0.9 Å off their sites, and two N have formed a bond of 1.56 Å.", "At a charge of 0, DD-RSH-CAM leaves a force of 0.7 eV/Å, net of any in the perfect cell, on an atom, so that state might gain up to some tenths of an eV by relaxing. With self-interaction taken out, the study in r²SCAN traps a hole 1.04 eV from the valence-band top, at a charge of 0. Methods can differ by half an eV or more on such a carrier, even on one structure.", "No starting structure put a second hole into the first one's distortion, so a state with two may lie lower than any here, which would deepen its level or add one.", "In the study in r²SCAN, the last hole at a charge of +1 is bound hardly more deeply, if at all, than one that traps itself in the perfect crystal, which gains perhaps 0.19 eV with its self-interaction avoided. So it may belong or pass to the host, and that charge may not be stable."]}, "run_times": {"this_property": ["Our DFT code, r²SCAN DFPT permittivity and Born charges with their ground state (16 atoms, 72 k-points, further k-points of its own for the field's response): 41 s on 16 vCPUs (AMD EPYC).", "Our DFT code, RPA@r²SCAN dielectric matrix at one q-point with its ground state (16 atoms, 2 k-points, 850 empty bands, 150 eV screening cutoff): 17 s on 16 vCPUs (AMD EPYC).", "Our DFT code, DD-RSH-CAM single point (16 atoms, 54 k-points): 54 s on 16 vCPUs (Intel Xeon Platinum 8375C).", "Our DFT code, DD-RSH-CAM's screened stand-in single point with band energies (16 atoms, 54 k-points, bands at 2 k-points): 91 s on 16 vCPUs (AMD EPYC).", "Our DFT code, r²SCAN single point (16 atoms, 48 k-points): 11 s on 4 vCPUs (AMD EPYC).", "Our DFT code, HSE06 single point with band energies (16 atoms, 54 k-points, bands at 2 k-points): 1.7 min on 16 vCPUs (AMD EPYC).", "Our DFT code, r²SCAN single point with band energies (16 atoms, 108 k-points, bands at 4 k-points): 14 s on 4 vCPUs (AMD EPYC).", "Our DFT code, r²SCAN DFPT Γ-point phonons, permittivity and Born charges with their ground state (16 atoms, 72 k-points, further k-points of its own for the field's response): 74 s on 16 vCPUs (AMD EPYC).", "pydefect, finite-size charge corrections, 26 runs: 2 to 3 s each on 4 vCPUs (Intel Xeon), summing to 61 s.", "Its runs, timed or not, include those on the perfect crystal, and the semilocal search for the defect's structures."]}}